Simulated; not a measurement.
{"formula": "Pd4Pt4Bi", "space_group": "I4/mmm", "property": "relaxed structure and formation energy", "method": {"name": "r²SCAN", "program": "dft", "known_error": "On alloys and other crystals with few anions or none in our tests, it missed measured formation enthalpies by 0.05 eV per atom and volumes by 1.5% on average. Its competing phases and elements may have used any of our builds. Put on one zero, their energies agreed within 0.13 meV per atom in nine of ten, but about one magnetic run in fifty ended in another state."}, "notes": ["A learned potential took the relaxation's first steps, and DFT finished it. No distortion of lower symmetry was looked for, except any that an order of spins or orbitals brings, so the crystal may be unstable against one.", "The values with spin–orbit coupling rest on a further run, with no atom moved. All the others leave it out. In our tests on four compounds of Pb, formation energies lay 0.12 eV per atom below measured enthalpies on average without the coupling, and 0.03 below with it.", "The hull is built from a list of measured and predicted phases of these elements, in the same method. Most of those were relaxed by a learned potential and then loosely by DFT, which in a few left the potential's cell as it was.", "In our tests the cohesive energies of 22 transition metals missed by 0.4 eV per atom on average, and a compound carries its elements' errors in proportion.", "Without spin–orbit coupling, which lowers free atoms of Tl, Pb, Bi and Po, the cohesive energy is too high.", "The states at the Fermi level are averaged over about 0.1 eV.", "The formation energy is relative to fcc Pd (ferromagnetic in r²SCAN, unlike the real metal; the moments lower that metal by about 10 meV per Pd atom), fcc Pt and rhombohedral Bi.", "Our list of phases has no other structure of this formula, so none was compared."], "values": {"formation_energy_eV_per_atom": -0.103, "energy_above_hull_meV_per_atom": 17, "cohesive_energy_eV_per_atom": 4.7, "band_gap_eV": 0.0, "states_at_fermi_level_per_eV_per_atom": 0.95, "unenhanced_sommerfeld_coefficient_mJ_per_K2_per_mol_of_atoms": 2.25, "density_g_per_cm3": 16.33, "volume_Å3_per_atom": 15.99, "magnetic_order": "none", "formation_energy_with_spin_orbit_eV_per_atom": -0.07, "band_gap_with_spin_orbit_eV": 0.0, "states_at_fermi_level_with_spin_orbit_per_eV_per_atom": 0.85, "dimensions_of_bonding": 3, "is_polar": false, "nearest_neighbours_Å": {"Pt–Pt": 2.76, "Pd–Pd": 2.78, "Pd–Bi": 2.85}, "neighbours": {"Pd": "4 Pd (2 at 2.78 and 2 at 2.88 Å), 6 Pt (2 at 2.82 and 4 at 2.84 Å) and 2 Bi at 2.85 Å [cuboctahedron]", "Pt": "5 Pt (1 at 2.76 and 4 at 2.78 Å), 6 Pd (2 at 2.82 and 4 at 2.84 Å) and 1 Bi at 2.88 Å [cuboctahedron]", "Bi": "8 Pd at 2.85 Å and 4 Pt at 2.88 Å [cuboctahedron]"}, "shortest_distances_of_other_pairs_Å": {"Bi–Bi": 3.97}, "lowest_mixture_of_other_formulas": [{"formula": "Pd3Bi", "space_group": "Pmma", "share_of_atoms": 0.444, "formation_energy_eV_per_atom": -0.239, "structure_is_from": "the Materials Project"}, {"formula": "PdPt3", "space_group": "Cmmm", "share_of_atoms": 0.444, "formation_energy_eV_per_atom": -0.03, "structure_is_from": "Alexandria"}, {"formula": "Pt", "share_of_atoms": 0.111}], "energy_above_that_mixture_meV_per_atom": 17}, "structure": {"cell": {"a": 8.515, "c": 3.969}, "sites": [["Pd", "8h", 0.3306, 0.3306, 0], ["Pt", "8i", 0.3378, 0, 0], ["Bi", "2a", 0, 0, 0]], "relaxed_in": "r²SCAN", "before_relaxation": {"source": "a calculated one from the Alexandria database", "space_group": "I4/mmm", "cell": {"a": 8.613, "c": 3.986}, "sites": [["Pd", "8h", 0.3304, 0.3304, 0], ["Pt", "8i", 0.3381, 0, 0], ["Bi", "2a", 0, 0, 0]]}}, "notes_on_the_results": {"notes": ["The relaxed crystal is itself among the listed phases, one from Alexandria.", "No lower state came from starting with parallel or opposed spins."]}, "run_times": {"relaxation_and_ground_state": ["The learned potential PET-MAD, first guess at the structure, which DFT may not use (9 atoms): 15 s on 4 vCPUs (Intel Xeon).", "r²SCAN single point, 10 runs (9 atoms): from 8 s (320 k-points, light settings) to 29 s (320 k-points, spin-polarised, light settings) on 4 vCPUs (AMD EPYC), summing to 2.5 min.", "r²SCAN single point, 7 runs (spin-polarised, light settings): from 8 s (9 atoms, 320 k-points) to 43 s (18 atoms, 180 k-points) on 16 vCPUs (AMD EPYC), summing to 1.9 min.", "r²SCAN relaxation (9 atoms, 320 k-points, 5 steps): 8 s on 16 vCPUs (AMD EPYC).", "r²SCAN single point with band energies (9 atoms, 320 k-points, bands at 150 k-points): 8 s on 16 vCPUs (AMD EPYC).", "r²SCAN single point with density of states (9 atoms, 192 k-points, 1,536-point k-mesh for the density of states): 21 s on 4 vCPUs (AMD EPYC).", "r²SCAN+SOC single point with density of states (9 atoms, 192 k-points, 1,536-point k-mesh for the density of states): 25 s on 16 vCPUs (AMD EPYC).", "Together these used 54 vCPU-minutes."]}}